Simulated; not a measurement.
{"formula": "CsPu(AsO4)2", "space_group": "P-3", "property": "band gap", "method": {"name": "HSE06, without phonons or spin–orbit coupling", "program": "dft", "known_error": "We have no test on such magnets, and in our tests on four magnetic dioxides of actinides HSE06 missed the measured gap by 0.3 eV on average."}, "notes": ["The least direct gap is taken within one spin.", "Spin–orbit coupling, which is left out, splits a partly filled f shell, and may change this gap markedly.", "The remaining notes are on the crystal's structure and ground state.", "A partly filled 5f shell has several states in r²SCAN, and a calculation can end in one that is up to 0.1 eV per atom above the lowest, with another gap and another ranking of the magnetic orders.", "r²SCAN puts the filled 5f levels of plutonium too high and the empty ones too low, so the real gap may be much wider than r²SCAN's, as it was by 1.5 to 2 eV in our tests of three dioxides.", "r²SCAN can choose the wrong magnetic order, or give one to a crystal that really has none."], "caution": "The crystal's structure or ground state is in some doubt; see the notes after the results.", "structure": {"cell": {"a": 5.26, "c": 9.411}, "sites": [["Cs", "1a", 0, 0, 0], ["Pu", "1b", 0, 0, 0.5], ["As", "2d", "1/3", "2/3", 0.2932], ["O", "2d", "1/3", "2/3", 0.12], ["O", "6g", 0.0546, 0.348, 0.3635]], "relaxed_in": "r²SCAN", "starting_structure": "a calculated one from the Alexandria database"}, "values": {"band_gap_eV": 2.57, "gap_type": "indirect", "valence_top_at": "Γ", "conduction_bottom_at": "L", "least_direct_gap_eV": 2.63, "least_direct_gap_at": "Γ", "band_gap_with_spin_orbit_eV": null}, "ground_state": {"method": "r²SCAN", "program": "dft", "energy_above_hull_meV_per_atom": 16, "band_gap_eV": 1.23, "band_gap_with_spin_orbit_eV": 1.21, "magnetic_order": "ferromagnetic"}, "notes_on_the_results": {"notes": ["Both edges belong to the majority spin.", "HSE06 with spin–orbit coupling isn't set up here for magnets. The change that the coupling makes in r²SCAN would leave a gap of 2.55 eV, but what it does to this partly filled shell there needn't hold in HSE06.", "The remaining notes are on the crystal's structure and ground state.", "The ground state's moments on plutonium are the spins alone, without the orbital moments that spin–orbit coupling brings. The real moments on plutonium, and their order, may be quite different, or they may vanish."]}, "run_times": {"this_property": ["HSE06 single point with band energies, 2 runs (12 atoms, 32 k-points, bands at 4 k-points, spin-polarised): 1.9 to 31 min each on 16 vCPUs.", "PBEsol+U single point, 2 runs (12 atoms, 12 k-points, spin-polarised): 23 s to 3.1 min each on 4 vCPUs (Intel Xeon).", "PBEsol+U search for the lowest filling of the orbitals (12 atoms, 12 k-points, spin-polarised, light settings): 4.1 min on 4 vCPUs (Intel Xeon).", "Together these used 9.2 vCPU-hours."]}}